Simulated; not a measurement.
{"formula": "La2NiPt", "space_group": "P2_1/m", "property": "optical response and colour of a metal", "method": {"name": "r²SCAN", "program": "dft", "known_error": "In our tests on 21 metals, its reflectance near 633 nm missed the measured one by 4 percentage points in the median, but by 19 to 28 in copper, TiN and AuAl₂, and in an earlier test by 38 in VN."}, "notes": ["The spectrum is that of independent particles, without local fields or spin–orbit coupling. The free electrons' damping isn't calculated, but taken as 0.1 eV. The transitions between bands are smeared by 0.1 eV, and their lifetimes, which would smooth peaks and dips, are left out.", "A reflectance is a flat surface's at normal incidence, and the colour is that of its mirror reflection in daylight. They and ε are means over polarisations. The film is free-standing and has that mean ε, and the sunlight is AM1.5G. The sphere is far smaller than the wavelength, and a value for a range is a mean over photon energy.", "r²SCAN misplaces the f levels of La, so the transitions from or to them are unreliable.", "The lowest plasmon is taken as the first energy at which ε₁ rises through zero with an ε₂ under 2, or under 5 if that zero is sharp. The strongest peak of energy loss can lie far higher. Over 8 eV ε₁ often grazes zero, so the plasmon can be many eV wide, and another zero could have counted. Its energy hasn't been tested against measurement."], "structure": {"cell": {"a": 5.867, "b": 4.429, "c": 7.9, "beta": 109.97}, "sites": [["La", "2e", 0.2277, 0.25, 0.4358], ["La", "2e", 0.23, 0.25, 0.929], ["Ni", "2e", 0.6626, 0.25, 0.2928], ["Pt", "2e", 0.6669, 0.25, 0.7909]], "relaxed_in": "r²SCAN", "starting_structure": "a calculated one from the Alexandria database"}, "values": {"unscreened_plasma_energy_of_free_electrons_eV": 4.78, "least_unscreened_plasma_energy_over_polarisations_eV": 3.96, "polarisation_of_plasmon_and_onset": "in the direction in which the crystal conducts best", "lowest_plasmon_eV": 11.65, "interband_onset_eV": null, "reflectance_percent": {"450 nm": 54, "550 nm": 53, "633 nm": 57, "650 nm": 57}, "permittivity_at_633_nm": {"ε1": -2.7, "ε2": 20}, "interband_ε2": {"0.5 eV": 39, "0.75 eV": 21, "1 eV": 15, "1.25 eV": 16, "1.5 eV": 22, "2 eV": 19, "3 eV": 11, "5 eV": 8.9}, "plasmonic_quality_−ε1/ε2_at_633_nm": 0.13, "colour_CIELAB": {"L*": 78, "a*": 1, "b*": 0, "C*": 1}, "sunlight_absorbed_by_an_opaque_piece_percent": 42, "daylight_through_a_10_nm_film_percent": 25, "width_of_hyperbolic_range_eV": 0.0, "absorption_of_a_small_sphere_in_water_um2_per_um3": {"400 to 700 nm": 18, "700 to 1350 nm": 6.4}, "mean_interband_ε2_from_800_to_2500_nm": 20}, "ground_state": {"method": "r²SCAN", "program": "dft", "energy_above_hull_meV_per_atom": 6, "magnetic_order": "none"}, "notes_on_the_results": {"notes": ["The free electrons' plasma energy is 4.78 eV (5.5 along b, 4.8 along c and 4.0 perpendicular to the bc plane). The plasmon is given for light polarised in the direction in which the crystal conducts best. That polarisation's ε₁ first rises through zero at 3.71 eV, but with an ε₂ of 7.3 that is too damped to count as a plasmon. The lowest zero that is sharp, or has little loss, is the plasmon at 11.65 eV.", "Up to 8 eV, the mean ε₂ of the transitions between bands has a local peak of 24 at 1.7 eV. For light polarised in the direction in which the crystal conducts best, the ε₂ of the transitions between bands is already over 1 at 0.3 eV, the lowest energy that is looked at, so no onset is given. A clear window, in which it stays under 1 just above the plasmon, is looked for only where the plasmon lies under 5 eV.", "At 633 nm, depending on the polarisation, the reflectance runs from 55 to 59%, a contrast of 4 points.", "The absorption of a small sphere of it in water has no strong, clear peak between 0.5 and 5 eV, but rises to 60 μm² per μm³ by 5 eV. The sphere's plasmon needs ε₁ near −3.5 and a small ε₂.", "From 3.73 eV to 4.49 eV, ε₁ is negative for one polarisation and positive for another, and that is the widest of several such stretches. But to count as hyperbolic it has to be larger in size than ε₂ in both, and no such range is 0.05 eV wide. Within that stretch it comes nearest at 4.28 eV, where ε is −1.8 + 11i nearly perpendicular to the bc plane and 1.6 + 10i at 5° from c."]}, "run_times": {"this_property": ["r²SCAN single point with independent-particle optics (8 atoms, 324 k-points, 182 bands, k·p interpolation between the k-points): 4.2 min on 4 vCPUs (AMD EPYC)."]}}